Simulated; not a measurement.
{"formula": "Cs3La(N3)6", "space_group": "P-1", "property": "refractive index and optical absorption", "method": {"name": "r²SCAN by independent particles, moved to HSE06's gap, without excitons, local fields, phonons or spin–orbit coupling", "program": "dft", "known_error": "In our tests on 54 crystals with direct gaps over 1.2 eV, it missed the refractive index measured below the gap by 3% on average, while Abbe numbers were about a quarter too high, and absorption near the edge was often only half the measured."}, "notes": ["Local fields, which are strong in a molecule or a molecular ion, would lower the index most along its bonds, and can halve the birefringence. r²SCAN misplaces the f levels of La, so the transitions from or to them are unreliable.", "Coordinates of k are in the reciprocal axes of the conventional cell.", "The remaining notes are on the crystal's structure and ground state.", "r²SCAN makes azides too stable beside N₂. So an azide can seem stable though the real one would release energy by giving off N₂.", "The gap in r²SCAN is typically 20 to 30% too narrow, by our tests."], "structure": {"cell": {"a": 9.359, "b": 9.446, "c": 10.17, "alpha": 99.76, "beta": 110, "gamma": 102.03}, "sites": [["Cs", "2i", 0.186, 0.4104, 0.1666], ["Cs", "2i", 0.2315, 0.9661, 0.3871], ["Cs", "2i", 0.2756, 0.5987, 0.6345], ["La", "2i", 0.318, 0.1094, 0.8789], ["N", "1a", 0, 0, 0], ["N", "1e", 0.5, 0.5, 0], ["N", "2i", 0.0029, 0.8202, 0.6167], ["N", "2i", 0.0154, 0.6055, 0.323], ["N", "2i", 0.0563, 0.3335, 0.7552], ["N", "2i", 0.0523, 0.9744, 0.9119], ["N", "2i", 0.1069, 0.2795, 0.4068], ["N", "2i", 0.1133, 0.9228, 0.6396], ["N", "2i", 0.1237, 0.269, 0.8338], ["N", "2i", 0.1991, 0.7056, 0.0365], ["N", "2i", 0.28, 0.7821, 0.9968], ["N", "2i", 0.3646, 0.8606, 0.9566], ["N", "2i", 0.3597, 0.1474, 0.1629], ["N", "2i", 0.3882, 0.2685, 0.7141], ["N", "2i", 0.4475, 0.0838, 0.2206], ["N", "2i", 0.4651, 0.9796, 0.7208], ["N", "2i", 0.4584, 0.7121, 0.4265], ["N", "2i", 0.4661, 0.2779, 0.6444], ["N", "2i", 0.4764, 0.3914, 0.0397]], "relaxed_in": "r²SCAN", "starting_structure": "a measured one from the Crystallography Open Database"}, "values": {"refractive_index_at_long_wavelengths": 1.83, "electronic_permittivity": 3.34, "refractive_index_at_589_nm": 1.87, "refractive_index_at_589_nm_by_polarisation": {"at 48° from c": 1.66, "at 30° from a": 1.87, "at 42° from c": 2.06}, "birefringence_at_long_wavelengths": 0.366, "birefringence_at_589_nm": 0.402, "abbe_number": 25, "onset_of_direct_absorption_at_1_per_μm_eV": 5.09, "onset_above_band_gap_eV": 0.06, "onset_of_direct_absorption_at_10_per_μm_eV": 5.2, "direct_absorption_at_589_nm_per_μm": 0, "efficiency_of_an_ideal_solar_cell_0.5_μm_thick_by_direct_absorption_percent": 0.0}, "ground_state": {"method": "r²SCAN", "program": "dft", "energy_above_hull_meV_per_atom": 90, "magnetic_order": "none"}, "notes_on_the_results": {"notes": ["Every transition is moved up by 1.02 eV, which makes the least direct gap 5.09 eV, as in HSE06. The band gap in HSE06 is 5.04 eV, and without phonons nothing is absorbed between the two.", "The transition across r²SCAN's least direct gap, at the zone-boundary point k = (0, 0, 0.5), is weak: its Kane energy 2|p|²/m is 0.19 eV, as a mean over polarisations. The first transition at that point whose mean Kane energy is 1 eV or more lies 0.35 eV higher.", "The polarisations' onsets lie close together: their spread, from where one reaches 1 per μm to where all do, is 0.06 eV.", "Up to 12 eV, the mean ε₂, smoothed, has peaks of 6.7 at 7.1 eV and 1.1 at 9.0 eV.", "The onsets share the error of HSE06's gap. In our tests on crystals other than halides to which it gave 4 to 6 eV, HSE06 missed 14 measured band gaps by 0.4 eV on average, nearly always too narrow, and 28 edges of absorption by as much, either way."]}, "run_times": {"this_property": ["HSE06 single point with band energies (44 atoms, 8 k-points, bands at 6 k-points): 43 s on 32 vCPUs (AMD EPYC).", "r²SCAN single point with independent-particle optics, 2 runs (44 atoms, 3×3×3 k-mesh): 38 s (1 k-point for the optics, 109 empty bands) and 17 min (181 empty bands) on 16 vCPUs (AMD EPYC).", "Together these used 5.1 vCPU-hours."]}}